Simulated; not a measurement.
{"formula": "Sr3Ag4Sn4", "space_group": "Immm", "property": "relaxed structure and formation energy", "method": {"name": "r²SCAN", "program": "dft", "known_error": "On alloys and other crystals with few anions or none in our tests, it missed measured formation enthalpies by 0.05 eV per atom and volumes by 1.5% on average. Its competing phases and elements may have used any of our builds. Put on one zero, their energies agreed within 0.13 meV per atom in nine of ten, but about one magnetic run in fifty ended in another state."}, "notes": ["A learned potential took the relaxation's first steps, and DFT finished it. No distortion of lower symmetry was looked for, except any that an order of spins or orbitals brings, so the crystal may be unstable against one.", "The values with spin–orbit coupling rest on a further run, with no atom moved. All the others leave it out.", "The hull is built from a list of measured and predicted phases of these elements, in the same method. Most of those were relaxed by a learned potential and then loosely by DFT, which in a few left the potential's cell as it was.", "In our tests the cohesive energies of 22 transition metals missed by 0.4 eV per atom on average, and a compound carries its elements' errors in proportion.", "The states at the Fermi level are averaged over about 0.1 eV.", "A label such as Sr1 counts that element's sites, in the structure's order.", "The formation energy is relative to fcc Sr (ferromagnetic in r²SCAN, unlike the real metal; the moments lower that metal by about 8 meV per Sr atom), fcc Ag and grey Sn.", "r²SCAN puts grey tin, the reference for Sn, about 0.1 eV per atom too far below white tin, the metal (against the real difference in Mehl et al., arXiv:2010.07168). So a metal's formation energy can be about 0.1 eV too high for each Sn atom, as our fit to measured intermetallics also finds, with a wide scatter. That changes its energy above the hull only where elemental Sn is a competing phase."], "caution": "Some of these results are doubtful; see the notes after them.", "values": {"formation_energy_eV_per_atom": -0.415, "energy_above_hull_meV_per_atom": 73, "cohesive_energy_eV_per_atom": 3.13, "band_gap_eV": 0.0, "states_at_fermi_level_per_eV_per_atom": 0.49, "unenhanced_sommerfeld_coefficient_mJ_per_K2_per_mol_of_atoms": 1.15, "density_g_per_cm3": 6.43, "volume_Å3_per_atom": 27.46, "magnetic_order": "none", "formation_energy_with_spin_orbit_eV_per_atom": -0.416, "band_gap_with_spin_orbit_eV": 0.0, "states_at_fermi_level_with_spin_orbit_per_eV_per_atom": 0.49, "dimensions_of_bonding": 3, "is_polar": false, "nearest_neighbours_Å": {"Ag–Sn": 2.73, "Sr–Ag": 3.48, "Sr–Sn": 3.48}, "neighbours": {"Sr1": "4 Sn at 3.48 Å and 8 Ag at 3.54 Å", "Sr2": "6 Ag (4 at 3.48 and 2 at 3.55 Å) and 8 Sn (4 at 3.58, 2 at 3.63 and 2 at 3.91 Å)", "Ag1": "2 Sn at 2.73 Å, 1 Ag at 2.81 Å and 6 Sr (4 at 3.54 and 2 at 3.55 Å)", "Ag2": "5 Sn (1 at 2.75, 2 at 2.85 and 2 at 2.92 Å) and 4 Sr at 3.48 Å", "Sn1": "4 Ag (2 at 2.85 and 2 at 2.92 Å), 4 Sn at 3.25 Å and 4 Sr (2 at 3.63 and 2 at 3.91 Å)", "Sn2": "3 Ag (2 at 2.73 and 1 at 2.75 Å) and 6 Sr (2 at 3.48 and 4 at 3.58 Å)"}, "lowest_mixture_of_other_formulas": [{"formula": "SrAgSn", "space_group": "Imm2", "share_of_atoms": 0.545, "formation_energy_eV_per_atom": -0.578, "structure_is_by_analogy": true}, {"formula": "SrAg2Sn2", "space_group": "I4/mmm", "share_of_atoms": 0.455, "formation_energy_eV_per_atom": -0.381, "structure_is_from": "the Materials Project"}], "energy_above_that_mixture_meV_per_atom": 73}, "structure": {"cell": {"a": 4.363, "b": 4.805, "c": 28.818}, "sites": [["Sr", "2a", 0, 0, 0], ["Sr", "4j", 0.5, 0, 0.3539], ["Ag", "4i", 0, 0, 0.4512], ["Ag", "4j", 0.5, 0, 0.1893], ["Sn", "4i", 0, 0, 0.2531], ["Sn", "4j", 0.5, 0, 0.094]], "relaxed_in": "r²SCAN", "before_relaxation": {"source": "a calculated one from the Alexandria database", "space_group": "Immm", "cell": {"a": 4.156, "b": 4.88, "c": 29.959}, "sites": [["Sr", "2a", 0, 0, 0], ["Sr", "4j", 0.5, 0, 0.3548], ["Ag", "4i", 0, 0, 0.4523], ["Ag", "4j", 0.5, 0, 0.1875], ["Sn", "4i", 0, 0, 0.2555], ["Sn", "4j", 0.5, 0, 0.0945]]}}, "notes_on_the_results": {"notes": ["Another structure of this formula, one from Alexandria in space group Immm too but with its atoms arranged differently, lies 41 meV per atom below the crystal. That structure has a formation energy of −0.455 eV per atom and 26.4 Å³ per atom, and is listed with 11 atoms in its primitive cell. On its own mesh of k-points, that structure's gap is zero in r²SCAN.", "No lower state came from starting with parallel spins."]}, "run_times": {"relaxation_and_ground_state": ["The learned potential PET-MAD, first guess at the structure, which DFT may not use (11 atoms): 22 s on 4 vCPUs (AMD EPYC).", "r²SCAN single point, 5 runs (11 atoms): from 20 s (120 k-points, light settings) to 75 s (120 k-points, spin-polarised, light settings) on 4 vCPUs (Intel Xeon), summing to 4.2 min.", "r²SCAN relaxation, 2 runs (11 atoms, 5 steps): 17 s (120 k-points) and 32 s (288 k-points) on 16 vCPUs (Intel Xeon).", "r²SCAN single point with band energies (11 atoms, 144 k-points, bands at 156 k-points): 28 s on 16 vCPUs (Intel Xeon).", "r²SCAN single point with density of states (11 atoms, 81 k-points, 648-point k-mesh for the density of states): 24 s on 16 vCPUs (Intel Xeon).", "r²SCAN+SOC single point with density of states (11 atoms, 81 k-points, 648-point k-mesh for the density of states): 77 s on 16 vCPUs (Intel Xeon).", "Together these used 66 vCPU-minutes."]}}